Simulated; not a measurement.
{"title": "A matched pair for the selective deposition of HfO₂: HfCl₄, with Hacac as the inhibitor, on oxidised Cu and on SiO₂", "precursor": "HfCl₄ [hafnium tetrachloride]", "inhibitor": "Hacac [acetylacetone (enol)]", "co-reactant": "H₂O [water]", "series": ["Selective deposition: HfCl₄ [hafnium tetrachloride], after Hacac [acetylacetone (enol)], on two surfaces. The first is each member in turn, and the second is amorphous SiO₂ with 4.1 OH per nm²", "Selective deposition: HfCl₄ [hafnium tetrachloride], after each inhibitor, on two surfaces. The first is Cu₂O(100) with 5.6 bridging OH per nm² (a model of copper's native oxide), and the second is amorphous SiO₂ with 4.1 OH per nm²"], "method": "Plane-wave PAW DFT, on periodic slabs. Learned potentials quenched any glass and proposed the poses and paths, and r²SCAN+rVV10 refined the lowest, so it gives the structures, bond lengths and charges. The other functionals' energies are single points on those structures, with hybrids only where the slab has a gap. A lower pose or path may exist, and only a few sorts of first reaction were searched. On a layer those were up to three sorts at what is left of the surface, and one attack on the inhibitor.", "known_errors": "Such calculations failed our test of whether they predict a measured selectivity. A kinetic rule, which we fixed beforehand, turned their energies into a call of growth on one surface, on the other, or with no selectivity. It was right for 22 of 50 published cases (44%), where always saying “no selectivity” is right for 25. Of the 25 selective cases it got 6 and had 3 backwards, and it called 9 of the other 25 selective. Where all the functionals agreed it was right for 19 of 38. On 24 further cases it got 11, as does that same guess. This tests the slabs, the energies and that rule together, and says nothing of any one energy's accuracy. The simpler comparisons of rates that are given here weren't tested themselves, and neither they nor the methods' agreement should be read as a forecast of whether or where a film grows. Each surface is one small, ideal patch, which is taken to stay as it is. A rate is that of the most reactive site that was found, however scarce, so a face with few such sites can seem as reactive as one with many. Steps, grain boundaries, dirt, later reactions, the precursor's decomposition in the gas and the growth of nuclei are left out, so a ratio of first steps' rates isn't a film's selectivity. This method's transition states missed our check against measurements: r²SCAN+rVV10 put 18 of 19, mostly of small molecules on silicon and metals, lower against the gas than experiments do, and was off by 0.38 eV on average (76% of their mean size, or 3.7 decades in a rate at 250 °C), and rev-vdW-DF2 by 0.30 eV (59%). A second check judged r²SCAN+rVV10's mean errors by pass marks that we fixed beforehand. Its measurements are mostly of small molecules, and its desorptions mostly of weakly bound ones, near 200 K. The 55 free-energy barriers to desorption from metals were 22% off, mostly too high, which passes, but is no better than guessing one value for all (rev-vdW-DF2 was 30% off, mostly too low, and misses). Without Au and Ag r²SCAN+rVV10's error is 32%, which would miss. The 31 on bare oxides and graphite were 18% off, which passes (rev-vdW-DF2 was 29% off, and misses). The 20 prefactors of desorption were 1.5 decades off, mostly too high, which only just passes, but is no better than guessing one value for all. The 16 free-energy barriers to a first reaction on metals were 26% off, mostly too low, which misses (rev-vdW-DF2 was 26% off, mostly too low, and misses). The 14 free-energy barriers to a layer's decomposition on metals were 51% off, mostly too high, which misses, and is no better than guessing one value for all (rev-vdW-DF2 was 50% off, and misses). The worst was four times too high, in a perfect layer that left its fragments no free site, and 3 more layers gave no value. The 10 chances that a precursor reacts at a collision were 4.2 decades off, too high in 8, which misses, and is no better than guessing one value for all (rev-vdW-DF2 was 4.0 decades off, too high in 8, and misses). About half of those references are our estimates from the dose that saturates a face, whereas the calculation is for its best site. The 12 chances that H₂ or CH₄ reacts at a collision with a metal were 1.6 decades off, too high in 12, which passes (rev-vdW-DF2 was 1.0 decades off, too high in 10, and passes). The 43 full layers' densities were 27% off, which misses. On metals the outcome was right for 42 of 43 molecules that react on heating, and 18 of 27 that leave whole, which misses. Another 5 of its slowest cases hadn't ended. No rate was checked for a precursor of Mo, Ru or Hf, on a native oxide, or for any precursor on a layer. The SiO₂ slab isn't in its lowest form. The values here count from the slab as it was prepared, unless they say otherwise.", "definitions": "Energies are electronic ones, in eV, with no zero-point term. A binding energy, a top and a reaction energy count from the surface and the molecule apart, and are negative where they lie lower. A reaction's top is its highest saddle, or what stands in for one, and its products may lie higher still. Its barrier is that top above the whole molecule's bound state, as it's given. No barrier was searched between that state and the gas or a path's start, so the desorption barrier is taken as the binding's size. A reaction's values are those of the site where its path was followed, and its product may lie lower at another. A table of the fastest reaction's rates takes each method's own fastest at each temperature. But on a layer each reaction's way in from the gas was followed too, and gives the top where it's the harder step. A layer's loss counts from the intact layer, with any co-reactant apart. It's that of one of the better-held molecules, so a weaker one may go sooner, and the last ones later. A method that has no value for it is given r²SCAN+rVV10's in the fates. Those and the uptakes are a freshly dosed layer's, before any co-reactant. A star marks what is bound to the surface, and ·H a molecule or ligand that has taken up a hydrogen.", "rates": {"about": "Rates are by transition-state theory, from each named method's energies on r²SCAN+rVV10's structures, with a value for each temperature. The spread is the range of the methods' logarithms. rev-vdW-DF2 and optB88-vdW are close kin, so their agreement shows little. Gases are ideal, with their translation, rigid rotation, symmetry number and spin. Calculated vibrations are r²SCAN+rVV10's harmonic ones, of the whole molecule and of the surface's light atoms that it engages. A small imaginary one counts as real, and any under 50 cm⁻¹ is raised to that. Vibrations from the clean face are r²SCAN+rVV10's harmonic ones for the same sort of state without the inhibitor, so they leave out any entropy that crowding takes. Estimated vibrations come from a rule of ours, which turns a gas's rigid motions into soft vibrations and is fitted to calculated ones, so their prefactors are only typical ones. On 919 calculated states, most of them outside that fit, it misses the free energy's thermal part by 12% on average (about 13-fold in a rate at 280 °C), and by far more with bulky ligands, so it's shifted to match a like calculated state where there is one. Every site is taken to cover 0.2 nm², to match the calculated one, to ignore its neighbours and to trap each molecule that strikes it while it's empty. Desorption follows from that by detailed balance. “At once” marks a constant over kT/h, about 10¹³ s⁻¹, where this theory fails and no spread is given. A reaction's rate is how fast an unreacted site is converted for good, if that were its only reaction. A product can fall back until its by-product leaves, or until a further step uses it up, which is assumed to take a second. Only the time that a site spends unreacted is counted, so a rate can exceed that step's. A layer's group that leaves as a molecule counts as lost only once it's in the gas. The rate includes the wait for a molecule, so it can't exceed the collisions, and methods that all reach that limit may still differ on the barrier. Tunnelling, other conformers and a weakly bound molecule's free gliding are left out, so the spread isn't the whole error. These are single steps on an ideal face, and not rates of growth.", "celsius": [150, 250, 350], "pressures_Pa": {"precursor": 10, "inhibitor": 100, "co-reactant": 100}}, "surfaces": {"oxidised Cu": {"is": "Cu₂O(100) with 5.6 bridging OH per nm² (a model of copper's native oxide)", "note": "A real native oxide is disordered, can have Cu(II) at its top, and has the metal beneath it. This slab has none of those, and no Cu that lacks a bond.", "slab's_band_edges_from_the_vacuum_eV": {"r²SCAN+rVV10": {"highest_filled": -4.15, "lowest_empty": -3.0}, "HSE06-D3(BJ)": {"highest_filled": -4.9, "lowest_empty": -2.5}}}, "SiO₂": {"is": "amorphous SiO₂ with 4.1 OH per nm²", "note": "This is one patch of 1.5 nm² of one glass, whose sites differ from each other and from other patches'. It has strained small rings, and hollows about 5 Å deep.", "slab's_band_edges_from_the_vacuum_eV": {"r²SCAN+rVV10": {"highest_filled": -8.15, "lowest_empty": -1.93}, "HSE06-D3(BJ)": {"highest_filled": -9.09, "lowest_empty": -1.75}}}}, "precursor_on_the_clean_surfaces": {"oxidised Cu": {"whole_molecule": {"held_by": "2 bonds between its Hf and the face's O and 2 hydrogen bonds between its Cl and the face's H", "shortest_distances_Å": {"its Hf to the face's O": 2.3, "its Cl to the face's H": 2.31}, "its_most_stretched_bond": "Hf–Cl, by 6%", "bader_charge_of_the_bound_molecule_e": -0.11, "binding_energy_eV": {"r²SCAN+rVV10": -1.81, "rev-vdW-DF2": -1.35, "optB88-vdW": -1.54, "HSE06-D3(BJ)": -1.92, "spread": "0.57 eV (31%)"}, "vibrations": "calculated", "desorption": {"log10_prefactor_per_second_at_250_C": 17.1, "log10_rate_constant_per_second": {"r²SCAN+rVV10": [-3.2, 0.7, 3.3], "rev-vdW-DF2": [2.3, 5.2, 7.1], "optB88-vdW": [0.0, 3.3, 5.5], "HSE06-D3(BJ)": [-4.5, -0.3, 2.5], "spread": [6.8, 5.5, 4.6]}}}, "fastest_reaction_by_r²SCAN+rVV10_at_250_C": {"equation": "O–H* + HfCl₄ → O–HfCl₃* + HCl", "sort": "exchange of its Cl with the face's O–H", "lengths_at_its_top_Å": {"O–H, parting": 1.74, "H–Cl, forming": 1.33, "Hf–O, forming": 2.01}, "reaction_energy_with_the_by_product_in_the_gas_eV": {"r²SCAN+rVV10": -0.87, "rev-vdW-DF2": -0.58, "optB88-vdW": -0.71, "HSE06-D3(BJ)": -0.97, "spread": "0.39 eV (45%)"}, "desorption_barrier_of_the_by_product_eV": "The products lie under 0.1 eV higher apart than where the path ended, which may be a strained state.", "vibrations": "calculated and estimated", "log10_prefactor_per_second_at_250_C": 13.2}, "other_reactions": [{"equation": "HfCl₄ → HfCl₃* + Cl*, with one of the face's OH pulled off it and onto the Hf", "r²SCAN+rVV10": {"reaction_energy_eV": -2.0}, "notes_on_the_results": {"doubts": ["At 250 °C its product mostly falls back.", "A path with a saddle 0.17 eV lower was passed over, for its poorer product or its other stages."]}}]}, "SiO₂": {"whole_molecule": {"held_by": "2 bonds between its Hf and the face's O and 2 hydrogen bonds between its Cl and the face's H", "shortest_distances_Å": {"its Hf to the face's O": 2.32, "its Cl to the face's H": 2.36}, "its_most_stretched_bond": "Hf–Cl, by 6%", "bader_charge_of_the_bound_molecule_e": -0.04, "binding_energy_eV": {"r²SCAN+rVV10": -1.32, "rev-vdW-DF2": -1.03, "optB88-vdW": -1.28, "HSE06-D3(BJ)": -1.36, "ωB97M-V": -1.44, "spread": "0.41 eV (31%)"}, "vibrations": "calculated", "desorption": {"log10_prefactor_per_second_at_250_C": 17.4, "log10_rate_constant_per_second": {"r²SCAN+rVV10": [3.0, 5.7, 7.6], "rev-vdW-DF2": [6.4, 8.5, 9.9], "optB88-vdW": [3.5, 6.2, 8.0], "HSE06-D3(BJ)": [2.5, 5.4, 7.3], "ωB97M-V": [1.6, 4.6, 6.7], "spread": [4.8, 3.9, 3.2]}}}, "fastest_reaction_by_r²SCAN+rVV10_at_250_C": {"equation": "O–H* + HfCl₄ → O–HfCl₃* + HCl", "sort": "exchange of its Cl with the face's O–H", "lengths_at_its_top_Å": {"O–H, parting": 1.39, "H–Cl, forming": 1.43, "Hf–O, forming": 2.1}, "reaction_energy_with_the_by_product_in_the_gas_eV": {"r²SCAN+rVV10": -0.56, "rev-vdW-DF2": -0.43, "optB88-vdW": -0.59, "HSE06-D3(BJ)": -0.66, "ωB97M-V": -0.67, "spread": "0.24 eV (43%)"}, "desorption_barrier_of_the_by_product_eV": {"r²SCAN+rVV10": 0.5, "rev-vdW-DF2": 0.4, "optB88-vdW": 0.49, "HSE06-D3(BJ)": 0.43, "ωB97M-V": 0.49, "spread": "0.10 eV (20%)"}, "vibrations": "calculated", "log10_prefactor_per_second_at_250_C": 12.5}}}, "inhibitor_on_the_clean_surfaces": {"oxidised Cu": {"whole_molecule": {"held_by": "2 hydrogen bonds between its O and the face's H", "shortest_distances_Å": {"its O to the face's H": 1.8}, "bader_charge_of_the_bound_molecule_e": 0.01, "binding_energy_eV": {"r²SCAN+rVV10": -0.9, "rev-vdW-DF2": -0.75, "optB88-vdW": -0.92, "HSE06-D3(BJ)": -0.91, "spread": "0.17 eV (19%)"}, "vibrations": "calculated", "desorption": {"log10_prefactor_per_second_at_250_C": 17.7, "log10_rate_constant_per_second": {"r²SCAN+rVV10": [8.3, 10.1, 11.3], "rev-vdW-DF2": [10.0, 11.5, 12.5], "optB88-vdW": [8.0, 9.9, 11.1], "HSE06-D3(BJ)": [8.1, 10.0, 11.2], "spread": [2.0, 1.6, 1.4]}}}, "fastest_reaction_by_r²SCAN+rVV10_at_250_C": {"equation": "OH* + Hacac → acac* + H₂O", "sort": "condensation of its O–H with the face's O–H group", "lengths_at_its_top_Å": {"O–H, parting": 1.7, "H–O, forming": 0.99, "Cu–O, forming": 2.73}, "desorption_barrier_of_the_by_product_eV": {"r²SCAN+rVV10": 0.25, "rev-vdW-DF2": 0.09, "optB88-vdW": 0.13, "HSE06-D3(BJ)": -0.07, "spread": "0.32 eV (128%)"}, "vibrations": "calculated", "log10_prefactor_per_second_at_250_C": 13.1}, "other_reactions": [{"equation": "Hacac → acac* + H*, by O–H scission", "doubts": ["Some of these results are doubtful; see the notes after them."], "notes_on_the_results": {"doubts": ["At 250 °C its product mostly falls back.", "Its reaction energy is that of a lower form of the product, to which no way was calculated."]}}]}, "SiO₂": {"whole_molecule": {"held_by": "1 hydrogen bond between its O and the face's H", "shortest_distances_Å": {"its O to the face's H": 1.67}, "bader_charge_of_the_bound_molecule_e": 0.05, "binding_energy_eV": {"r²SCAN+rVV10": -1.15, "rev-vdW-DF2": -1.07, "optB88-vdW": -1.32, "HSE06-D3(BJ)": -1.18, "ωB97M-V": -1.15, "spread": "0.25 eV (22%)"}, "vibrations": "calculated", "desorption": {"log10_prefactor_per_second_at_250_C": 18.1, "log10_rate_constant_per_second": {"r²SCAN+rVV10": [5.5, 7.9, 9.5], "rev-vdW-DF2": [6.5, 8.7, 10.2], "optB88-vdW": [3.5, 6.3, 8.2], "HSE06-D3(BJ)": [5.1, 7.6, 9.3], "ωB97M-V": [5.5, 7.9, 9.6], "spread": [3.0, 2.4, 2.0]}}}, "fastest_reaction_by_r²SCAN+rVV10_at_250_C": {"equation": "OH* + Hacac → acac* + H₂O", "doubts": ["Some of these results are doubtful; see the notes after them."], "sort": "condensation of its O–H with the face's O–H group", "lengths_at_its_top_Å": {"O–H, parting": 1.37, "Si–O, parting": 1.82, "H–O, forming": 1.07, "Si–O, forming": 1.77}, "desorption_barrier_of_the_by_product_eV": {"r²SCAN+rVV10": 0.53, "rev-vdW-DF2": 0.36, "optB88-vdW": 0.45, "HSE06-D3(BJ)": 0.33, "ωB97M-V": 0.49, "spread": "0.20 eV (38%)"}, "vibrations": "calculated", "log10_prefactor_per_second_at_250_C": 11.8, "notes_on_the_results": {"doubts": ["A stretch of its way has no located saddle, and a higher one may lie there."]}}, "other_reactions": [{"equation": "Hacac → acac* + H*, by O–H scission, opening one of the face's Si–O bonds", "notes_on_the_results": {"doubts": ["At 250 °C its product mostly falls back."]}}]}}, "inhibitor_layers": {"oxidised Cu": {"form": "a layer of C₅H₇O₂ from Hacac, held by O–Cu bonds, in place of some of the face's OH (Hacac + OH* → C₅H₇O₂* + H₂O)", "molecules_in_the_cell": 4, "molecules_per_nm2": 2.8, "height_Å": 4.2, "bonds_to_the_face": {"O–Cu": {"for_each_molecule": 3.0, "mean_Å": 2.0}}, "hydrogen_bonds": {"the face's O–H to its O": {"for_each_molecule": 1.0, "mean_Å": 1.8}}, "share_of_the_face_hidden_from_above": 0.83, "widest_opening_from_above_Å": 1.3, "widest_opening_with_one_missing_Å": 3.9, "face's_protons_left_in_the_cell": {"O–H": 4}, "energy_of_adding_the_first_eV": {"r²SCAN+rVV10": -0.29, "rev-vdW-DF2": -0.12, "optB88-vdW": -0.29, "HSE06-D3(BJ)": -0.29, "spread": "0.17 eV (59%)"}, "loss_by_heat": {"equation": "C₅H₇O₂* + H* → Hacac", "doubts": ["Some of these results are doubtful; see the notes after them."], "note": "In r²SCAN+rVV10 its top is crossed far faster than this, and the rate is set by the escape of what leaves.", "reaction_energy_with_the_by_product_adsorbed_eV": {"r²SCAN+rVV10": 1.74, "rev-vdW-DF2": 1.7, "optB88-vdW": 1.74, "HSE06-D3(BJ)": 2.22, "spread": "0.52 eV (30%)"}, "reaction_energy_with_the_by_product_in_the_gas_eV": {"r²SCAN+rVV10": 3.04, "rev-vdW-DF2": 2.72, "optB88-vdW": 3.06, "HSE06-D3(BJ)": 3.79, "spread": "1.07 eV (35%)"}, "vibrations": "calculated", "log10_rate_per_molecule_per_second": {"r²SCAN+rVV10": [-16.2, -9.6, -5.1], "rev-vdW-DF2": [-12.4, -6.4, -2.5], "optB88-vdW": [-16.5, -9.8, -5.3], "HSE06-D3(BJ)": [-25.2, -16.8, -11.1], "spread": [12.8, 10.4, 8.6]}, "notes_on_the_results": {"doubts": ["Its saddle is very loose, or another motion's."]}}, "loss_by_H₂O": {"equation": "C₅H₇O₂* + H₂O → Hacac + OH*", "doubts": ["Some of these results are doubtful; see the notes after them."], "reaction_energy_with_the_by_product_in_the_gas_eV": {"r²SCAN+rVV10": 0.35, "rev-vdW-DF2": 0.22, "optB88-vdW": 0.47, "HSE06-D3(BJ)": 0.42, "spread": "0.25 eV (71%)"}, "vibrations": "calculated", "log10_rate_per_molecule_per_second": {"r²SCAN+rVV10": [-2.3, -1.5, -1.0], "rev-vdW-DF2": [-4.4, -3.3, -2.4], "optB88-vdW": [-4.2, -3.1, -2.3], "HSE06-D3(BJ)": [-7.0, -5.3, -4.2], "spread": [4.7, 3.8, 3.2]}, "notes_on_the_results": {"doubts": ["A stretch of its way has no located saddle, and a higher one may lie there.", "One of its bonds parts where no saddle was located, so its saddle is that of another stage."]}}}, "SiO₂": {"doubts": ["Some of these results are doubtful; see the notes after them."], "molecules_in_the_cell": 1, "molecules_per_nm2": 0.7, "height_Å": 4.3, "bonds_to_the_face": {"O–Si": {"for_each_molecule": 2.0, "mean_Å": 1.82}}, "hydrogen_bonds": {"the face's O–H to its O": {"for_each_molecule": 1.0, "mean_Å": 1.97}}, "share_of_the_face_hidden_from_above": 0.24, "widest_opening_from_above_Å": 8.0, "face's_protons_left_in_the_cell": {"O–H": 7}, "energy_of_adding_the_first_eV": {"r²SCAN+rVV10": -1.19, "rev-vdW-DF2": -1.0, "optB88-vdW": -1.19, "HSE06-D3(BJ)": -1.16, "ωB97M-V": -1.25, "spread": "0.25 eV (21%)"}, "notes_on_the_results": {"doubts": ["By r²SCAN+rVV10 this form wouldn't be taken up in 100 s at 100 Pa and then stay for a second, between 100 and 300 °C, so the layer may not form.", "The layer that we call full hides 24% of the face, not counting the face's own groups, and has an opening 8.0 Å wide. One more molecule can be added, and only our criterion on its energy stops the layer there."]}}}, "precursor_on_a_full_layer": {"oxidised Cu": {"whole_molecule": {"held_by": "no bond or hydrogen bond, going by distances", "shortest_distances_Å": {"its Hf to an inhibitor's H": 3.19}, "height_of_its_Hf_above_the_undisturbed_layer's_highest_heavy_atom_Å": 2.7, "bader_charge_of_the_bound_molecule_e": 0.0, "binding_energy_eV": {"r²SCAN+rVV10": -0.33, "rev-vdW-DF2": -0.29, "optB88-vdW": -0.45, "HSE06-D3(BJ)": -0.44, "spread": "0.16 eV (48%)"}, "vibrations": "estimated", "desorption": {"log10_rate_constant_per_second": {"r²SCAN+rVV10": ["at once", "at once", "at once"], "rev-vdW-DF2": ["at once", "at once", "at once"], "optB88-vdW": [12.4, "at once", "at once"], "HSE06-D3(BJ)": [12.6, "at once", "at once"]}}}, "other_reactions": [{"equation": "O–H* + HfCl₄ → O–HfCl₃* + HCl", "r²SCAN+rVV10": {"reaction_energy_with_the_by_product_in_the_gas_eV": -0.11}}]}, "SiO₂": "It wasn't calculated, since this layer isn't shown to stay at any of these temperatures, by any of the methods."}, "precursor_on_a_layer_with_one_molecule_missing": {"oxidised Cu": {"not_searched": ["The products of scission of its Hf–Cl bond didn't keep their bonds as DFT relaxed them."], "whole_molecule": {"held_by": "bonding of its Hf to an inhibitor's O, bonding of its Hf to the face's O and hydrogen bonding of its Cl to the face's H", "shortest_distances_Å": {"its Cl to the face's H": 2.27, "its Hf to the face's O": 2.23, "its Hf to an inhibitor's O": 2.1}, "height_of_its_Hf_above_the_undisturbed_layer's_highest_heavy_atom_Å": -0.9, "bader_charge_of_the_bound_molecule_e": -0.17, "binding_energy_eV": {"r²SCAN+rVV10": -1.96, "rev-vdW-DF2": -1.54, "optB88-vdW": -1.85, "HSE06-D3(BJ)": -2.16, "spread": "0.62 eV (32%)"}, "vibrations": "estimated", "desorption": {"log10_prefactor_per_second_at_250_C": 17.1, "log10_rate_constant_per_second": {"r²SCAN+rVV10": [-6.5, -2.0, 1.1], "rev-vdW-DF2": [-1.5, 2.0, 4.5], "optB88-vdW": [-5.2, -0.9, 2.0], "HSE06-D3(BJ)": [-8.9, -3.9, -0.6], "spread": [7.4, 5.9, 5.1]}}}, "fastest_reaction_by_r²SCAN+rVV10_at_250_C": {"equation": "O–H* + HfCl₄ → O–HfCl₃* + HCl", "doubts": ["Some of these results are doubtful; see the notes after them."], "sort": "exchange of its Cl with the face's O–H", "lengths_at_its_top_Å": {"O–H, parting": 1.43, "H–Cl, forming": 1.42, "Hf–O, forming": 2.0}, "reaction_energy_with_the_by_product_in_the_gas_eV": {"r²SCAN+rVV10": -0.89, "rev-vdW-DF2": -0.58, "optB88-vdW": -0.81, "HSE06-D3(BJ)": -1.05, "spread": "0.47 eV (53%)"}, "vibrations": "calculated and estimated", "log10_prefactor_per_second_at_250_C": 13.1, "notes_on_the_results": {"doubts": ["The search moved inhibitors by up to 4.0 Å across the face, and the energies include that. No barrier to those moves was calculated, so the layer may block more than this shows."]}}, "other_reactions": [{"equation": "[C₅H₇O₂]* + HfCl₄ → Cl* + [C₅H₇O₂]HfCl₃*, where the inhibitor's group is in square brackets", "doubts": ["Some of these results are doubtful; see the notes after them."], "notes_on_the_results": {"doubts": ["Its top is a constrained structure, and no saddle.", "At 250 °C its product mostly falls back.", "No top was located before its product, and none is given. A constrained structure beyond that product stands in for one in its rates, which would be about the same without it.", "Other bonds changed too, or an inhibitor was pushed up, and the energies include that."]}}]}, "SiO₂": "It wasn't calculated, since this layer isn't shown to stay at any of these temperatures, by any of the methods."}, "comparison": {"about": "These are calculated steps on ideal slabs, and no forecast of whether or where a film grows, even where the methods agree. A rule that we built on such steps called 22 of 50 published cases of selective deposition rightly (44%), where always saying “no selectivity” gets 25. What follows comes from the same states as the rates above. The precursor's uptake is how often an empty site gains it for at least a second. Where the bound molecule stays that long, every collision is assumed to count, less any that a calculated saddle before that state turns back. Otherwise it's the collisions times the chance of its likeliest reaction that leaves its central atom there. It has a range where a product can fall back or carry that atom off, or where the whole molecule, if it ignored its neighbours, would fill most sites but leaves within a second, as the further step that uses that state up takes a second or no time. Where r²SCAN+rVV10 has a by-product leave within that second, its calculated exit is the further step, and gives no range. By our own criterion the inhibitor stays where a lone molecule takes the layer's form within 100 s at 100 Pa, and then can't return to the gas within a second. A form that loses an H to a metal, or an acidic one to a bare metallic nitride's N or a metal's adsorbed O (whose hop to the metal is assumed), stays instead unless it's over 0.2 eV uphill in free energy, with that H adsorbed or gone as H₂ at 0.1 Pa, and always where we lack the H's energy. The layer is then taken to be complete, unless heat removes one of its molecules, or takes one over the top of a scission on a metal (other than a β hydrogen's), within a second, which may only thin it, and the precursor then has no rate. Nor has it where a form that wouldn't last crosses such a top, or loses one of two fragments other than H, sooner than it returns to the gas. Otherwise, where no form stays the surface is taken to be clean, though a few molecules may still break there, and where only another form does, whose layer wasn't calculated, the precursor has no rate. A layer is full by our own cut-off on what a further molecule gains, and a missing molecule's site is as it was before the inhibitor came. Further bonds, cross-links and reactions of a molecule's leftover ligands are left out, and only a few sorts of loss were searched. A form that has given off a by-product is assumed not to return, though on a hydroxylated oxide it might, by taking a neighbouring OH's proton.", "the_inhibitor's_fate": {"oxidised Cu": {"r²SCAN+rVV10": ["stays", "stays", "stays"], "rev-vdW-DF2": ["stays", "stays", "stays"], "optB88-vdW": ["stays", "stays", "stays"], "HSE06-D3(BJ)": ["stays", "stays", "stays"]}, "SiO₂": {"r²SCAN+rVV10": ["reacts too slowly to stay", "doesn't stay", "doesn't stay"], "rev-vdW-DF2": ["reacts too slowly to stay", "doesn't stay", "doesn't stay"], "optB88-vdW": ["reacts too slowly to stay", "doesn't stay", "doesn't stay"], "HSE06-D3(BJ)": ["reacts too slowly to stay", "doesn't stay", "doesn't stay"], "ωB97M-V": ["reacts too slowly to stay", "reacts too slowly to stay", "doesn't stay"]}}, "log10_of_the_precursor's_uptake_on_oxidised Cu_over_that_on_SiO₂": {"without the inhibitor": {"r²SCAN+rVV10": [0.0, 0.0, 0.0], "rev-vdW-DF2": [0.0, 0.3, 0.7], "optB88-vdW": [0.0, 0.0, 0.0], "HSE06-D3(BJ)": [0.0, 0.0, 0.0], "spread": [0.0, 0.3, 0.7]}}, "at_250_C": {"the inhibitor": "By r²SCAN+rVV10, on oxidised Cu the inhibitor stays, and on SiO₂ it doesn't stay. On oxidised Cu H₂O removes a better-held molecule of the layer in very roughly 10^1 s (C₅H₇O₂* + H₂O → Hacac + OH*, +0.4 eV). What that leaves can differ from the calculated gap. On SiO₂ the inhibitor would react in about 10^3.6 s, so a longer dose or a slightly lower barrier would leave some of it.", "without the inhibitor": "By r²SCAN+rVV10, on oxidised Cu the precursor is taken up by reacting (O–H* + HfCl₄ → O–HfCl₃* + HCl), at about 10^4 s⁻¹. On SiO₂ the precursor is taken up by reacting (O–H* + HfCl₄ → O–HfCl₃* + HCl), at about 10^4 s⁻¹. Its calculated uptake is within tenfold on the two by all 4 methods. It's over 1 s⁻¹ on both by all 4 methods."}}}